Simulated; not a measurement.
{"formula": "RbNaIn2Br8", "space_group": "I-4m2", "property": "Bader charges", "method": {"name": "r²SCAN+rVV10, with Bader's analysis of the density", "program": "our DFT code", "known_error": "In our tests on over 100 crystals, our DFT code's and VASP's mean charges of an element differed by 0.01 e in the median, and by about 0.3 e at most, in perchlorates, where our DFT code's match a calculation with all the electrons."}, "notes": ["A Bader charge is not an oxidation state: in a salt it's usually smaller, and in an alloy it also counts how the atoms share the space.", "Our own script averages the atoms' charges, and gives any maximum of the density on a bond between two like atoms of a non-metal or metalloid to those atoms.", "The remaining notes are on the crystal's structure and ground state.", "The gap of a halide in r²SCAN+rVV10 is typically 25 to 35% too narrow, by our tests."], "structure": {"cell": {"a": 10.395, "c": 8.63}, "sites": [["Rb", "2a", 0, 0, 0], ["Na", "2c", 0, 0.5, 0.25], ["In", "2b", 0, 0, 0.5], ["In", "2d", 0, 0.5, 0.75], ["Br", "8i", 0.1955, 0, 0.6725], ["Br", "8i", 0.3178, 0, 0.0587]], "relaxed_in": "r²SCAN+rVV10", "starting_structure": "a calculated one from the Alexandria database"}, "values": {"mean_charges_e": {"Rb": 0.85, "Na": 0.91, "In": 1.47, "Br": -0.59}, "mean_basin_volumes_Å3": {"Rb": 27.0, "Na": 11.3, "In": 19.2, "Br": 43.8}}, "ground_state": {"method": "r²SCAN+rVV10", "program": "our DFT code", "energy_above_hull_meV_per_atom": 84, "magnetic_order": "none"}, "notes_on_the_results": {"notes": ["The basins leave out 8% of the cell, where the density is under 0.001 electrons per bohr³."]}, "run_times": {"this_property": ["Our DFT code, r²SCAN+rVV10 single point with Bader charges (12 atoms, 5×5×5 k-mesh): 91 s on 4 vCPUs (Intel Xeon)."]}}